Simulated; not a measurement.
{"formula": "Ag4HfTe4", "space_group": "I-42m", "property": "Seebeck coefficient against doping and temperature", "of": {"carriers": "holes"}, "method": {"name": "Boltzmann equation at a constant relaxation time, on r²SCAN's bands with spin–orbit coupling and without rVV10", "program": "The DFT code and BoltzTraP2 26.3.1", "known_error": "In our only tests with gaps over 1 eV in r²SCAN, on three oxides and TiCoSb, whose gaps reach 2.2 eV, it fell short of all 14 measured coefficients, typically by a third."}, "notes": ["Each mass is that of one parabolic band with as many holes and the same conductivity or Seebeck coefficient.", "The values without an axis are for grains of all orientations side by side.", "While one sign of carrier conducts, the coefficient depends on how the relaxation time changes with energy, and not on its length. The second set of values has scattering in proportion to the density of states, which in doped crystals missed measurements by more, nearly always falling short, and sometimes had the wrong sign.", "Doping only moves the Fermi level in the static crystal's bands, which is crude at 10²¹ per cm³. Phonon drag and polarons are left out, and whether the crystal can be so doped or so heated isn't calculated.", "The remaining notes are on the crystal's structure and ground state.", "r²SCAN+rVV10 puts Cu's and Ag's filled d levels too high, so such a compound's gap is typically 0.6 to 1.1 eV too narrow, and can close.", "With spin–orbit coupling a gap in r²SCAN+rVV10 is usually too narrow, so it needn't be nearer the real one than the gap without."], "caution": "Some of these results are doubtful; see the notes after them.", "values": {"net_doping_per_cm3": [1e+18, 1e+19, 1e+20, 1e+21], "seebeck_coefficient_microvolt_per_K": {"300 K": [515, 321, 152, 66], "600 K": [642, 445, 257, 115], "900 K": [716, 518, 324, 153]}, "seebeck_coefficient_with_scattering_by_density_of_states_microvolt_per_K": {"300 K": [445, 250, 81, -15], "600 K": [549, 352, 163, 21], "900 K": [620, 422, 228, 66]}, "seebeck_coefficient_by_axis_microvolt_per_K": {"a": {"300 K": [522, 328, 160, 60], "600 K": [644, 447, 258, 107], "900 K": [712, 514, 319, 145]}, "c": {"300 K": [494, 298, 125, 94], "600 K": [634, 438, 256, 146], "900 K": [730, 533, 341, 180]}}, "conductivity_over_relaxation_time_1e18_per_ohm_m_s": {"300 K": [0.032, 0.31, 2.8, 17], "600 K": [0.022, 0.22, 2.1, 15], "900 K": [0.016, 0.16, 1.6, 12]}, "conductivity_over_relaxation_time_by_axis_1e18_per_ohm_m_s": {"a": {"300 K": [0.036, 0.36, 3.3, 21], "600 K": [0.027, 0.27, 2.5, 18], "900 K": [0.019, 0.19, 1.8, 14]}, "c": {"300 K": [0.023, 0.22, 1.8, 8.6], "600 K": [0.014, 0.13, 1.2, 8.7], "900 K": [0.01, 0.1, 0.96, 8.0]}}, "undoped_seebeck_coefficient_microvolt_per_K": {"900 K": 28}, "undoped_seebeck_coefficient_with_scattering_by_density_of_states_microvolt_per_K": {"900 K": 291}, "undoped_seebeck_coefficient_by_axis_microvolt_per_K": {"a": {"900 K": 129}, "c": {"900 K": -243}}, "undoped_conductivity_over_relaxation_time_1e18_per_ohm_m_s": {"900 K": 0.00017}, "undoped_conductivity_over_relaxation_time_by_axis_1e18_per_ohm_m_s": {"a": {"900 K": 0.00018}, "c": {"900 K": 0.00014}}, "undoped_carriers_of_each_sign_per_cm3": {"900 K": 5300000000000000.0}, "fermi_level_below_the_valence_band_top_eV": {"300 K": [-0.09, -0.03, 0.05, 0.19], "600 K": [-0.25, -0.13, -0.01, 0.16], "900 K": [-0.45, -0.28, -0.09, 0.12]}, "conductivity_mass_in_electron_masses": {"300 K": [0.88, 0.9, 1.0, 1.7], "600 K": [1.3, 1.3, 1.3, 1.9], "900 K": [1.7, 1.8, 1.8, 2.3]}, "seebeck_mass_in_electron_masses": {"300 K": [1.2, 1.2, 1.3, 2.2], "600 K": [1.6, 1.6, 1.7, 2.1], "900 K": [1.9, 1.9, 1.9, 2.1]}, "highest_power_factor_over_relaxation_time_1e10_W_per_m_K2_s": {"300 K": 7.4, "600 K": 20, "900 K": 29}, "doping_at_that_power_factor_per_cm3": {"300 K": 1e+21, "600 K": 7e+20, "900 K": 8e+20}, "seebeck_coefficient_at_that_power_factor_microvolt_per_K": {"300 K": 66, "600 K": 134, "900 K": 166}, "with_a_coefficient_of_at_least_100_microvolt_per_K": {"highest_power_factor_over_relaxation_time_1e10_W_per_m_K2_s": {"300 K": 6.7}, "doping_at_that_power_factor_per_cm3": {"300 K": 2e+20}, "seebeck_coefficient_at_that_power_factor_microvolt_per_K": {"300 K": 120}}, "gap_of_these_bands_eV": 1.76}, "structure": {"cell": {"a": 6.438, "c": 12.875}, "sites": [["Ag", "4c", 0, 0.5, 0], ["Ag", "4e", 0, 0, 0.2443], ["Hf", "2a", 0, 0, 0], ["Te", "8i", 0.2494, 0.2494, 0.1236]], "relaxed_in": "r²SCAN+rVV10", "starting_structure": "a calculated one from the Alexandria database"}, "ground_state": {"method": "r²SCAN+rVV10", "program": "dft", "energy_above_hull_meV_per_atom": 60, "magnetic_order": "none"}, "notes_on_the_results": {"notes": ["The bands have a gap of 1.76 eV, against a gap of 1.89 eV without spin–orbit coupling.", "Within 0.3 eV of their top, the valence bands have maxima at a point near k = (0.44, 0.44, 0) (4 valleys, in one spin–orbit branch), at Γ (one valley, 0.15 eV lower), at a point near k = (0.46, 0.46, 0) (4 valleys, in one spin–orbit branch, 0.19 eV lower) and at Γ (one valley, 0.24 eV lower). Here k is in the reciprocal axes of the conventional cell. Valleys with a barrier of under 15 meV between them count as one. Where the coupling parts the spins, a valley that is named for a point may lie beside it. Where two bands cross, the interpolation can make the crossing look like a valley.", "The sums count the calculated bands' states within 1.2 eV of the band edges, with BoltzTraP2's limit on the Fermi function's argument (fd._FD_XMAX) set to 60. For the second set, our script finds the mean squared velocity at each energy in bins of 0.005 meV, on up to eight randomly shifted k-meshes.", "BoltzTraP2 interpolated the bands from 131 k-points that symmetry leaves distinct, and misses further points near the edges by about 3 meV. As a check, the sums were repeated with those further points in the interpolation, with other random shifts. That changes the given tables of Seebeck coefficients and conductivities by 4% or less, with a coefficient's size taken as at least 86 μV/K and at most 500.", "The undoped values hang on the gap, and the coefficient above all on the assumption that electrons and holes have the same relaxation time. At 900 K they hold only for a perfect crystal, since a real one's defects can outnumber so few carriers. At 300 and 600 K so few carriers cross the gap that they aren't given.", "The highest power factor is sought among the dopings of 10¹⁷ to 10²¹ per cm³ that give the coefficient the carriers' own sign, and leave the Fermi level within 0.5 eV of the gap. At 300 K it is still rising at one of those limits. At 300 K its coefficient is under 100 μV/K in size, so the carriers' own conduction of heat would leave a poor thermoelectric."]}, "run_times": {"this_property": ["r²SCAN single point, 2 runs (9 atoms): 9 s (32 k-points) and 25 s (147 k-points) on 4 vCPUs (AMD EPYC).", "r²SCAN single point with band energies, 3 runs (9 atoms, 32 k-points): from 15 s (bands at 12 k-points) to 23 s (bands at 37 k-points) on 4 vCPUs (AMD EPYC), summing to 55 s.", "r²SCAN+SOC single point with band energies, 3 runs (9 atoms, 32 k-points): from 17 s (bands at 20 k-points) to 54 s (bands at 95 k-points) on 16 vCPUs (AMD EPYC), summing to 1.7 min.", "r²SCAN+SOC single point with band energies (9 atoms, 32 k-points, bands at 9 k-points): 37 s on 4 vCPUs (AMD EPYC).", "BoltzTraP2, band interpolation and Boltzmann transport, 2 runs (9 atoms, 20 bands): 29 s (131 irreducible k-points) and 39 s (167 irreducible k-points) on 4 vCPUs (AMD EPYC).", "BoltzTraP2, band interpolation and search for valleys (9 atoms, 20 bands, 131 irreducible k-points): 16 s on 4 vCPUs (AMD EPYC).", "Together these used 41 vCPU-minutes."]}}